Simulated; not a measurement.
{"formula": "La2Y4Ge3O2", "space_group": "I4/mmm", "property": "a calculation that gave no result", "of": {"calculation": "magnetocrystalline anisotropy", "settings": {"functional": "r2SCAN", "self-consistent": false}}, "method": {"name": "magnetocrystalline anisotropy, for the crystal as relaxed in r²SCAN", "program": "dft"}, "notes": ["The remaining notes are on the crystal's structure and ground state.", "r²SCAN can give a metal moments that are too large, or that the real one lacks, and can choose the wrong order."], "structure": {"cell": {"a": 4.583, "c": 24.435}, "sites": [["La", "4e", 0, 0, 0.3016], ["Y", "8g", 0, 0.5, 0.0792], ["Ge", "2a", 0, 0, 0], ["Ge", "4e", 0, 0, 0.1675], ["O", "4e", 0, 0, 0.4103]], "relaxed_in": "r²SCAN", "starting_structure": "a calculated one from the Alexandria database"}, "ground_state": {"method": "r²SCAN", "program": "dft", "energy_above_hull_meV_per_atom": 34, "magnetic_order": "ferromagnetic", "kind_of_order_is_decided_in_this_method": false}, "notes_on_the_results": {"notes": ["The anisotropy is not settled, since the spins' response to spin–orbit coupling could not be solved."]}, "run_times": {"this_calculation": ["r²SCAN single point with force-theorem magnetic anisotropy, stopped by an error (11 atoms, 144 k-points, spin-polarised): 30 s on 16 vCPUs (AMD EPYC)."]}}